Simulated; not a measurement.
{"formula": "CrMnFeAs", "space_group": "F-43m", "property": "Bader charges", "method": {"name": "r²SCAN, with Bader's analysis of the density", "program": "our DFT code", "known_error": "In our tests on over 100 crystals, our DFT code's and VASP's mean charges of an element differed by 0.01 e in the median, and by about 0.3 e at most, in perchlorates, where our DFT code's match a calculation with all the electrons."}, "notes": ["A Bader charge is not an oxidation state: in a salt it's usually smaller, and in an alloy it also counts how the atoms share the space.", "Our own script averages the atoms' charges, and gives any maximum of the density on a bond between two like atoms of a non-metal or metalloid to those atoms.", "Electrons between the atoms, as in an electride, count as an atom's unless the density has a maximum there.", "The remaining notes are on the crystal's structure and ground state.", "r²SCAN puts the magnetic metals Cr, Fe and Co too low in energy beside many of their compounds, so one that has been made can seem unstable, most of all where that element is among its competing phases.", "r²SCAN can give a metal moments that are too large, or that the real one lacks, and can choose the wrong order."], "structure": {"cell": {"a": 5.883}, "sites": [["Cr", "4a", 0, 0, 0], ["Mn", "4c", 0.25, 0.25, 0.25], ["Fe", "4b", 0.5, 0.5, 0.5], ["As", "4d", 0.75, 0.75, 0.75]], "relaxed_in": "r²SCAN", "starting_structure": "a calculated one from the Open Quantum Materials Database"}, "values": {"mean_charges_e": {"Cr": 0.55, "Mn": 0.34, "Fe": -0.03, "As": -0.87}, "mean_basin_volumes_Å3": {"Cr": 10.9, "Mn": 11.3, "Fe": 11.8, "As": 16.9}}, "ground_state": {"method": "r²SCAN", "program": "our DFT code", "energy_above_hull_meV_per_atom": 235, "magnetic_order": "ferrimagnetic"}, "run_times": {"this_property": ["Our DFT code, r²SCAN single point with Bader charges (4 atoms, 16×16×16 k-mesh, spin-polarised): 1.9 min on 4 vCPUs (Intel Xeon)."]}}